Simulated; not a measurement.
{"formula": "CoRhNbO6", "space_group": "P4_2nm", "property": "magnetic ground state among collinear orders", "method": {"name": "r²SCAN+U (U = 2.3 eV on Co)", "program": "dft", "known_error": "On oxides and halides with a U in our tests, it told rightly whether a magnet has a net moment or is an antiferromagnet in 158 of 184, missed measured ordered moments by 0.3 μB on average, and gave an order to 10 of 11 that really have none. Its competing phases and elements may have used any of our builds. Put on one zero, their energies agreed within 0.13 meV per atom in nine of ten, but about one magnetic run in fifty ended in another state."}, "notes": ["The moments are spins alone, and a site's is that within a sphere whose radius is about 0.4 of its atom's shortest bond. That holds only a third to three quarters of a 4d or 5d ion's spin.", "A label such as O1 counts that element's sites, in the structure's order."], "caution": "Some of these results are doubtful; see the notes after them.", "structure": {"cell": {"a": 4.567, "c": 8.885}, "sites": [["Co", "2a", 0, 0, 0], ["Rh", "2a", 0, 0, 0.3366], ["Nb", "2a", 0, 0, 0.6595], ["O", "4c", 0.1905, 0.1905, 0.1635], ["O", "4c", 0.1945, 0.1945, 0.8368], ["O", "4c", 0.2109, 0.2109, 0.5063]], "relaxed_in": "r²SCAN+U (U = 2.3 eV on Co)", "starting_structure": "a calculated one from the Alexandria database"}, "values": {"magnetic_order": "ferromagnetic", "kind_of_order_is_decided_in_this_method": true, "net_moment_μB_per_formula_unit": 1.0, "magnetisation_T": 0.13, "site_moments_μB": {"Co": 0.05, "Rh": 0.43, "O1": 0.07, "O2": 0.1, "O3": 0.04}, "spin_polarisation_at_fermi_level_percent": -100, "whole_band_gap_of_the_insulating_spin_eV": 1.47, "list_of_orders": [{"order": "parallel spins", "energy_meV_per_magnetic_atom": 0}, {"order": "no moments", "energy_meV_per_magnetic_atom": 107}, {"order": "spins opposed in none of the Co–Rh pairs at 2.99 Å, half at 3.54 Å, all of the Co–Co pairs at 4.57 Å and half at 5.49 Å (2.8 μB on Co)", "energy_meV_per_magnetic_atom": 633}, {"order": "spins opposed in all of the Co–Rh pairs at 2.99 Å, half at 3.54 Å, all of the Co–Co pairs at 4.57 Å and half at 5.49 Å (2.8 μB on Co and 0.2 μB on Rh)", "energy_meV_per_magnetic_atom": 656}]}, "ground_state": {"method": "r²SCAN+U", "program": "dft", "energy_above_hull_meV_per_atom": 80}, "notes_on_the_results": {"notes": ["By their coarse meshes of k-points, the list's energies can be several meV off.", "The polarisation is averaged over about 0.1 eV, and is negative since it favours the minority spin.", "This is the lowest state found from 19 collinear starts. The list's distances and energies, per Rh, are from rougher runs with fewer k-points, on the structure relaxed from parallel spins. With the two compared states relaxed and with the full k-points, the best other state lies 106 meV per Rh higher. The list leaves out further states, from +645 up.", "A run that starts from free atoms' orbitals, with high parallel spins, ends instead in another metallic state with moments of 2.8 μB. That lies 72 meV per atom above the lowest state that a search of the orbitals finds, with both on a starting guess that a learned potential had relaxed and DFT hadn't.", "It is a half-metal, with its gap in the majority spin.", "The crystal comes out as a metal with its U, which suits insulators: a U favours moments, and an order of charges or orbitals that would open a gap can be missed.", "The ground state leaves out spin–orbit coupling, which is strong on Rh, and can change or remove the moments, and with them the order and any gap."]}}